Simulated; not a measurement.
{"title": "Diffusion of Re through IrAl, by Al vacancies", "series": ["Guests in IrAl, on the Al site", "Re in intermetallic compounds, on a host atom's site"], "method": "Plane-wave PAW DFT in our DFT code, in a neutral periodic cell of the ideal crystal, of fixed size, at 0 K, with no zero-point energy or spin–orbit coupling. The learned potential PET-OMat-S 1.0 proposed starting structures, and gives none of the values. r²SCAN relaxed them with quicker settings: a 2×2×2 k-mesh, a smearing of 0.2 eV, coarser grids, larger cores for a host's late metals, and plane waves that fade out around 390 eV. r²SCAN's energies are single points at those structures, on a 5×5×5 mesh (interpolated from a coarser one) with that cutoff at 570 eV and a search for lower electronic and magnetic states, and are extrapolated from a smearing of 0.1 eV to none. PBEsol, RPBE and optB86b-vdW gave single points on the coarse mesh, with spin only where r²SCAN has moments and with those structures stretched to each one's own lattice, and take r²SCAN's correction for the mesh.", "search": "The potential found 11 forms and tried 57 paths between them. r²SCAN then made 11 relaxations, screened the saddles that could matter by single points, and made 4 climbing-image elastic bands, from bent starts. No saddle's vibrations were calculated. The search allows one vacancy, within 5.4 Å of the guest, and at most one host atom on a wrong site, so it leaves out clusters of vacancies. This is diffusion through the perfect lattice, while in a real film grain boundaries are often much faster.", "definitions": "The migration barrier is the highest saddle of the lowest path found on which the guest can travel without end, over the defect's lowest form. The pair has to travel as a whole, so the vacancy must also get round the guest, or leave it and come back. A binding energy is positive where the two attract. The activation energies are the highest saddle over the lone guest on its site, with and without the cost of making the vacancy, and hold at low temperature while few guests are paired. But where a vacancy costs less than the binding energy, most guests on these sites are paired in equilibrium, so the one with equilibrium vacancies counts from the pair, and equals the migration barrier. Clusters aren't allowed for. A guest that prefers another sort of site has to pay that difference too. A removed host atom joins its own pure element (face-centred cubic Ir; face-centred cubic Al), so energies for different sites aren't for one equilibrium. A relaxation volume is by how much the defect would swell a free crystal, and directions are on the conventional cell's three axes.", "known_errors": "Against measurements, the main method's activation energies with equilibrium vacancies, taken at a pure element's chemical potential or midway between the two and not at these records' narrower limits, were 51% off on average (2.25 eV, and at worst 101% too high, for Mo in MoSi₂) for 10 cases in TiC, ZrC, NbC, NiAl, MoSi₂, TiSi₂, CoSi₂ and TiN, and 9 were too high. That misses our mark for the values. The other functionals erred alike. The cell's size and the search's limits explain a part. The rest, which wasn't tested, is probably that real samples are off stoichiometry, and diffuse by clusters of defects or along boundaries. So diffusion in a real film may be many decades faster. The barrier wasn't checked apart from the other terms. In tests, a final mesh 1.6 times as dense moved 9 barriers by 0.01 eV on average (0.4% of their size, and 0.03 eV at most), and 21 vacancies' formation energies by 0.03 eV on average (1.4% of their size, and 0.13 eV at most). Cells of twice the size moved 14 barriers by 0.09 eV on average (3.0% of their size, and 0.39 eV at most), and 12 vacancies' formation energies by 0.07 eV on average (2.3% of their size, and 0.29 eV at most). VASP in our DFT code's place moved 7 barriers by 0.01 eV on average (0.3% of their size, and 0.02 eV at most), and 4 vacancies' formation energies by 0.01 eV on average (0.3% of their size, and 0.02 eV at most). The search can miss a lower path or form. Of 53 routes that a test searched again, twice as hard and with other potentials, 4 ended with a saddle or a resting form over 0.1 eV lower, and 2 with one that much higher, by up to 23% of the barrier. Binding energies are less sure in proportion. The denser mesh moved 7 of them by 0.03 eV on average (9% of their size, and 0.06 eV at most), and the larger cells moved 10 by 0.04 eV (10%, and 0.14 eV at most).", "doubts": ["Some of these results are doubtful; see the notes after them."], "host": {"name": "IrAl", "structure": "CsCl type", "space_group": "Pm-3m (221)", "r²SCAN lattice constants, Å": [2.994, 2.994, 2.994], "r²SCAN bulk modulus, GPa": 250, "supercell": "108 sites, at least 12.7 Å from their images", "formation energy, eV per atom": {"r²SCAN": -1.04, "PBEsol": -0.93, "RPBE": -0.92, "optB86b-vdW": -0.93}, "r²SCAN mean Bader charges, e": {"Ir": -2.33, "Al": 2.33}}, "values": {"migration barrier, eV": {"r²SCAN": 3.03, "PBEsol": 2.66, "RPBE": 2.55, "optB86b-vdW": 2.42}, "vacancy's formation energy, eV": {"against pure Al": {"r²SCAN": 1.37, "PBEsol": 1.52, "RPBE": 1.24, "optB86b-vdW": 1.32}}, "binding energy of the lowest pair, eV": {"r²SCAN": 0.24, "PBEsol": 0.2, "RPBE": 0.14, "optB86b-vdW": 0.15}, "activation energy at a fixed concentration of vacancies, eV": {"r²SCAN": 2.79, "PBEsol": 2.46, "RPBE": 2.41, "optB86b-vdW": 2.27}, "r²SCAN binding energy of a pair 5.19 Å apart, eV": 0.18, "the path's highest hop that moves the guest": {"in which": "the guest moves 2.58 Å and an atom of Ir moves 2.53 Å", "its top over the lowest pair, eV": {"r²SCAN": 2.27, "PBEsol": 1.87, "RPBE": 1.85, "optB86b-vdW": 1.77}}, "directions": "That barrier is for travel in all three dimensions.", "agreement": "r²SCAN, PBEsol, RPBE and optB86b-vdW put the migration barrier from 2.42 to 3.03 eV, a spread of 20% of r²SCAN's value."}, "rates": {"about": "Each is log₁₀ of a rate in s⁻¹, as ν exp(−E/kT) with that functional's energy. ν is 7.6 THz, the frequency in a sine-shaped well of the limiting hop's r²SCAN height, length and mass. That leaves out the entropy and the number of equivalent hops, which can add two or more decades, and an error of 0.1 eV is 0.75 decades at 400 °C.", "one pair's passages over the highest saddle": {"100 °C": {"r²SCAN": -28.1, "PBEsol": -23.1, "RPBE": -21.6, "optB86b-vdW": -19.7}, "400 °C": {"r²SCAN": -9.8, "PBEsol": -7.0, "RPBE": -6.2, "optB86b-vdW": -5.2}, "800 °C": {"r²SCAN": -1.4, "PBEsol": 0.4, "RPBE": 0.9, "optB86b-vdW": 1.5}}}, "the lowest form, in r²SCAN": {"form": "The guest is on a site of Al, 0.06 Å from its centre. Empty site: Al (2.9 Å from the guest).", "guest's nearest atoms' distances, Å": {"Ir": [2.59, 2.59, 2.59, 2.59, 2.66, 2.66, 2.66, 2.66], "Al": [2.98, 2.98, 2.99, 2.99, 3.06]}, "guest's Bader charge, e": 0.55, "guest's Bader volume, Å³": 13.9, "guest's moment, μB": 1.47, "relaxation volume, Å³": -1.5, "atoms around the guest (x y z from it, Å)": "Ir -1.46 1.51 1.52; Ir -1.46 1.51 -1.52; Ir -1.46 -1.51 -1.52; Ir -1.46 -1.51 1.52; Ir 1.59 1.51 -1.51; Ir 1.59 -1.51 1.51; Ir 1.59 1.51 1.51; Ir 1.59 -1.51 -1.51; Al 0.05 0.00 -2.98; Al 0.05 0.00 2.98; Al 0.05 2.99 0.00; Al 0.05 -2.99 0.00; Al 3.06 0.00 0.00"}, "the highest saddle, in r²SCAN": {"on a hop in which": "an atom of Al moves 2.88 Å", "that atom's nearest atoms' distances, Å": {"Ir": [2.28, 2.31, 2.31], "Re": [2.34]}, "guest's nearest atoms' distances, Å": {"Al": [2.34, 2.51, 2.57, 2.57, 2.58, 2.58], "Ir": [2.48, 2.94, 2.94, 3.01, 3.04]}, "guest's Bader charge, e": -1.74, "guest's Bader volume, Å³": 22.2, "guest's moment, μB": 0.0, "relaxation volume, Å³": 5.0, "atoms around the guest (x y z from it, Å)": "Al 0.03 -1.65 -1.66; Ir -1.51 1.39 1.39; Al 1.51 1.41 1.41; Al 1.50 -1.60 1.34; Al 1.50 1.34 -1.60; Al -1.51 1.35 -1.59; Al -1.51 -1.59 1.35; Ir 0.04 2.94 -0.15; Ir 0.04 -0.15 2.94; Ir 3.01 -0.10 -0.10; Ir -3.03 -0.15 -0.15; Ir -0.01 -3.23 0.02; Ir -0.01 0.03 -3.24"}, "path": {"about": "Energies here are r²SCAN's with the quicker settings, over form A, which is the lowest with the final ones. These hops can be repeated without end, and each round advances the guest by 4.23 Å along [0 1 -1] on average.", "forms": {"A": {"energy, eV": 0.0, "form": "The guest is on a site of Al, 0.06 Å from its centre. Empty site: Al (2.9 Å from the guest)."}, "B": {"energy, eV": 0.06, "form": "The guest is on a site of Al, 0.03 Å from its centre. Empty site: Al (4.2 Å from the guest)."}, "C": {"energy, eV": 0.62, "form": "The guest is on a site of Ir, 0.02 Å from its centre. Empty or shared site: Al (2.6 Å from the guest). An atom of Ir (2.5 Å from the guest) stands on a site of Al."}, "D": {"energy, eV": 0.36, "form": "The guest is on a site of Ir, 0.04 Å from its centre. Empty or shared site: Al (2.6 Å from the guest). An atom of Ir (2.5 Å from the guest) stands on a site of Al."}}, "hops": [{"from": "A", "to": "B", "in which": "an atom of Al moves 2.87 Å", "top, eV": 1.9}, {"from": "B", "to": "C", "in which": "the guest moves 2.58 Å and an atom of Ir moves 2.53 Å", "top, eV": 2.16}, {"from": "C", "to": "D", "in which": "an atom of Al moves 2.88 Å", "top, eV": 3.01}, {"from": "D", "to": "C", "in which": "an atom of Al moves 2.88 Å", "top, eV": 3.01}, {"from": "C", "to": "B", "in which": "the guest moves 2.58 Å and an atom of Ir moves 2.53 Å", "top, eV": 2.16}, {"from": "B", "to": "A", "in which": "an atom of Al moves 2.87 Å", "top, eV": 1.9}]}, "notes_on_the_results": {"doubts": ["In r²SCAN this ideal crystal would gain by forming vacancies at any chemical potentials, so a real one probably differs from it, and nothing is given for an equilibrium.", "A host atom's hop limits the path, and atoms can take wrong sites well under its top. Cycles with two host atoms on wrong sites weren't tried, so the barrier is an upper bound."]}, "run_times": ["r²SCAN relaxation of the perfect supercell, in our DFT code (108 atoms): 48 s on 16 vCPUs (AMD EPYC).", "r²SCAN single points at the full cutoff, on the fine mesh with a search for lower electronic states, and on the coarse mesh, in our DFT code, 8 runs (107 to 108 atoms): 28 to 39 s each on one H100.", "single points in PBEsol, RPBE, optB86b-vdW, in our DFT code, 4 runs (107 to 108 atoms): 11 to 102 s each on one H100.", "relaxations of a reference crystal or molecule in each functional, in our DFT code, 8 runs (1 to 2 atoms): 6 to 21 s each on 8 vCPUs (AMD EPYC).", "a search for forms and paths with the learned potential PET-OMat-S 1.0, which only proposes structures (107 atoms): 395 s on 8 vCPUs (Intel Xeon).", "a stretch of the search for the lowest path, which is many r²SCAN relaxations and elastic bands, in our DFT code (107 atoms): 190 s on one H100.", "a search for single sites' forms with the learned potential PET-OMat-S 1.0, which only proposes structures, 2 runs (107 to 108 atoms): 56 to 178 s each on 4 vCPUs (AMD EPYC, Intel Xeon).", "r²SCAN relaxations of one site, in our DFT code, 2 runs (107 to 108 atoms): 69 to 158 s each on 8 vCPUs (AMD EPYC, AMD EPYC 9755)."]}